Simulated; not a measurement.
{"formula": "Cs3MnH6", "space_group": "Fm-3m", "property": "electric field gradients and quadrupole couplings", "method": {"name": "r²SCAN", "program": "dft", "known_error": "In our tests on 74 crystals, none a known magnet or with a U, 83 quadrupole couplings lay typically 10% from the measured ones, but small ones can be far off, and in four salts with nearly degenerate d orbitals Fe's Mössbauer splittings were mostly 1.6 to 3 times too large."}, "notes": ["The gradients are for atoms at rest. Vzz is the tensor's principal value of largest size. A coupling is the size of eQVzz/h, for the isotope's tabulated quadrupole moment Q (Stone, IAEA, INDC(NDS)-0833, 2021). A site's number counts its element's sites in the structure's order.", "The gradients are those of the magnetic state, whose order, uneven filling of the orbitals or slight distortion can give a site a gradient or an asymmetry that the structure's symmetry forbids. Where it makes a site's atoms differ, the largest is given. An NQR line leaves out the hyperfine field of that order, which would split it.", "Our tests had no ²H.", "The remaining notes are on the crystal's structure and ground state.", "r²SCAN can give a metal moments that are too large, or that the real one lacks, and can choose the wrong order."], "structure": {"cell": {"a": 9.29}, "sites": [["Cs", "4a", 0, 0, 0], ["Cs", "8c", 0.25, 0.25, 0.25], ["Mn", "4b", 0.5, 0.5, 0.5], ["H", "24e", 0.3106, 0, 0]], "relaxed_in": "r²SCAN", "starting_structure": "a calculated one from the Alexandria database"}, "values": {"sites": {"Cs1": {"Vzz_1e21_V_per_m2": 0.0}, "Cs2": {"Vzz_1e21_V_per_m2": 0.0}, "Mn": {"Vzz_1e21_V_per_m2": 0.0}, "H": {"Vzz_1e21_V_per_m2": 0.61, "asymmetry": 0.0, "Vzz_axis": "along ⟨100⟩ (towards a neighbouring Mn)", "isotope": "2H", "quadrupole_coupling_size_MHz": 0.042, "highest_NQR_line_MHz": 0.031}}}, "ground_state": {"method": "r²SCAN", "program": "dft", "energy_above_hull_meV_per_atom": 49, "magnetic_order": "ferromagnetic"}, "notes_on_the_results": {"notes": ["Among the atoms of H, Vzz lies along 3 different directions."]}, "run_times": {"this_property": ["r²SCAN single point with electric field gradients, 2 runs (10 atoms, spin-polarised): 27 s (1,024 k-points) and 29 s (2,000 k-points) on 16 vCPUs."]}}